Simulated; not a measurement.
{"formula": "C6H14Bi2I8N2O4S2", "space_group": "P2_1", "property": "orbital make-up of the electronic states", "method": {"name": "r²SCAN+rVV10, with Löwdin's projections of the states", "program": "our DFT code", "known_error": "In our tests on 61 crystals, our DFT code and VASP agreed within 0.05 eV on a centre and 1 point on a share nine times in ten, but another choice of orbitals often changes a share by 10 to 60% of itself, and typically moves a centre by 0.1 eV, or by 0.3 for an early metal's d and 0.7 for a metal's p."}, "notes": ["Our DFT code projects the states on free atoms' orbitals, made orthogonal by Löwdin's method, and our own script averages over energy, so counts and shares are approximate.", "A shell's centre is the mean energy of the middle 80% of its filled states, over all its element's atoms, and its marks are the means around their 10% and 90% points. Its count includes its share of the bonds, so a formally empty shell has one too.", "Energies are from the valence-band top, and states are counted down to −12 eV, or −17 for Bi 6s. A shell may have gaps between its marks, so its centre is a mean and needn't be a level. Weight in a distant band can pull a mark far out, and the centre too.", "The shares of the highest filled and the lowest empty state are means over any states that are degenerate with them. Those within 0.3 eV can differ, since a flatter band nearby can outweigh that state.", "The rest of the states lies in shells that aren't named, such as most elements' outer s, or in no orbital, as between the atoms.", "These states are calculated without spin–orbit coupling, which would split Bi 6p and I 5p.", "The remaining notes are on the crystal's structure and ground state.", "Without spin–orbit coupling, the gap in r²SCAN+rVV10 of a compound of Pb, Bi or Po can be far wider than the real one, as it is in PbTe and Bi₂Te₃.", "With spin–orbit coupling a gap in r²SCAN+rVV10 is usually too narrow, so it needn't be nearer the real one than the gap without."], "caution": "Some of these results are doubtful; see the notes after them.", "values": {"filled_shells": {"N 2p": {"electrons_per_atom": 3.8, "centre_eV": -8.95, "lower_mark_eV": -10.2, "upper_mark_eV": -6.1}, "H 1s": {"electrons_per_atom": 0.5, "centre_eV": -7.35, "lower_mark_eV": -10.4, "upper_mark_eV": -3.7}, "Bi 6s": {"electrons_per_atom": 2.0, "centre_eV": -10.1, "lower_mark_eV": -12.7, "upper_mark_eV": -4.2}, "Bi 6p": {"electrons_per_atom": 2.3, "centre_eV": -3.25, "lower_mark_eV": -9.0, "upper_mark_eV": -2.1}, "C 2p": {"electrons_per_atom": 2.4, "centre_eV": -6.41, "lower_mark_eV": -9.8, "upper_mark_eV": -3.6}, "O 2p": {"electrons_per_atom": 4.5, "centre_eV": -5.01, "lower_mark_eV": -9.3, "upper_mark_eV": -2.3}, "S 3p": {"electrons_per_atom": 3.9, "centre_eV": -2.79, "lower_mark_eV": -6.4, "upper_mark_eV": -0.6}, "I 5p": {"electrons_per_atom": 5.4, "centre_eV": -1.22, "lower_mark_eV": -3.0, "upper_mark_eV": -0.4}}, "shares_within_0.3_eV_of_the_valence_band_top_percent": {"I 5p": 92, "Bi 6s": 4, "S 3p": 1, "Bi 6p": 1, "the rest": 1}, "shares_within_0.3_eV_of_the_conduction_band_bottom_percent": {"Bi 6p": 59, "I 5p": 30, "H 1s": 1, "the rest": 8}, "shares_of_the_highest_filled_state_percent": {"I 5p": 91, "Bi 6s": 7, "Bi 6p": 1, "the rest": 1}, "shares_of_the_lowest_empty_state_percent": {"Bi 6p": 62, "I 5p": 30, "H 1s": 1, "the rest": 7}}, "structure": {"cell": {"a": 12.246, "b": 7.697, "c": 15.203, "beta": 92.94}, "sites": [["N", "2a", 0.1036, 0.0015, 0.4083], ["N", "2a", 0.2081, 0.5902, 0.0105], ["H", "2a", 0.0578, 0.9282, 0.3632], ["H", "2a", 0.0703, 0.1239, 0.4093], ["H", "2a", 0.0966, 0.9486, 0.4701], ["H", "2a", 0.139, 0.5464, 0.0398], ["H", "2a", 0.1628, 0.2858, 0.2286], ["H", "2a", 0.2276, 0.5004, 0.9638], ["H", "2a", 0.1884, 0.7063, 0.9791], ["H", "2a", 0.2685, 0.0554, 0.4427], ["H", "2a", 0.2691, 0.7458, 0.4207], ["H", "2a", 0.3133, 0.8866, 0.0731], ["H", "2a", 0.3441, 0.8412, 0.3376], ["H", "2a", 0.3686, 0.7925, 0.1714], ["H", "2a", 0.3764, 0.5896, 0.0463], ["H", "2a", 0.3577, 0.3313, 0.2344], ["Bi", "2a", 0.2498, 0.0935, 0.8149], ["Bi", "2a", 0.2901, 0.591, 0.6573], ["C", "2a", 0.2205, 0.0075, 0.3848], ["C", "2a", 0.2361, 0.1364, 0.3112], ["C", "2a", 0.2623, 0.8275, 0.3619], ["C", "2a", 0.2853, 0.4615, 0.1437], ["C", "2a", 0.2994, 0.6076, 0.0784], ["C", "2a", 0.3005, 0.7856, 0.1223], ["O", "2a", 0.1468, 0.2155, 0.2828], ["O", "2a", 0.1985, 0.3812, 0.1437], ["O", "2a", 0.3278, 0.1597, 0.2853], ["O", "2a", 0.3703, 0.4371, 0.1965], ["S", "2a", 0.1742, 0.7032, 0.2854], ["S", "2a", 0.1723, 0.8437, 0.1705], ["I", "2a", 0.0803, 0.9776, 0.9392], ["I", "2a", 0.111, 0.4259, 0.7889], ["I", "2a", 0.125, 0.9065, 0.6453], ["I", "2a", 0.1586, 0.4414, 0.5001], ["I", "2a", 0.3815, 0.749, 0.8388], ["I", "2a", 0.391, 0.2274, 0.9635], ["I", "2a", 0.4183, 0.2516, 0.6853], ["I", "2a", 0.4556, 0.7623, 0.559]], "relaxed_in": "r²SCAN+rVV10", "starting_structure": "a measured one from the Crystallography Open Database"}, "ground_state": {"method": "r²SCAN+rVV10", "program": "our DFT code", "energy_above_hull_meV_per_atom": 96, "magnetic_order": "none"}, "notes_on_the_results": {"notes": ["What a shell has below the lowest energy that is counted, as in the 2s bands of N, O and F, is left out, so its count can be short. That limit may run through a band here, so the marks and centres of N 2p and H 1s may depend on it.", "The remaining notes are on the crystal's structure and ground state.", "The ground state's band edges weren't searched for again with spin–orbit coupling, so its gap with that may be too wide."]}, "run_times": {"this_property": ["Our DFT code, r²SCAN+rVV10 single point with density of states (76 atoms, 36 k-points, 160-point k-mesh for the density of states): 19 min on 16 vCPUs (AMD EPYC)."]}}